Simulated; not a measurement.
{"formula": "Sc5Al2", "space_group": "R-3m", "property": "orbital make-up of the electronic states", "method": {"name": "r²SCAN, with Löwdin's projections of the states", "program": "our DFT code", "known_error": "In our tests on 61 crystals, our DFT code and VASP agreed within 0.05 eV on a centre and 1 point on a share nine times in ten, but another choice of orbitals often changes a share by 10 to 60% of itself, and typically moves a centre by 0.1 eV, or by 0.3 for an early metal's d and 0.7 for a metal's p."}, "notes": ["Our DFT code projects the states on free atoms' orbitals, made orthogonal by Löwdin's method, and our own script averages over energy, so counts and shares are approximate.", "A shell's centre is the mean energy of the middle 80% of its filled states, over all its element's atoms, and its marks are the means around their 10% and 90% points. Its count includes its share of the bonds, so a formally empty shell has one too.", "Energies are from the Fermi level, and states are counted down to −17 eV. A shell may have gaps between its marks, so its centre is a mean and needn't be a level. Weight in a distant band can pull a mark far out, and the centre too.", "Densities of states are of both spins, and are converged to about 5%, except beside narrow peaks and in dips. Those at the Fermi level are averaged over about 0.1 eV, so beside a steep edge they take in its tail.", "The rest of the states lies in shells that aren't named, such as most elements' outer s, or in no orbital, as between the atoms. Most metals' empty p shells aren't projected on, so their neighbours' counts and shares take in part of that weight.", "The d shell of Sc is wide enough to take in part of the neighbours' states, so its weight in the filled states and at the Fermi level can be too high."], "structure": {"cell": {"a": 4.905, "c": 21.677}, "sites": [["Sc", "3a", 0, 0, 0], ["Sc", "6c", 0, 0, 0.1512], ["Sc", "6c", 0, 0, 0.4215], ["Al", "6c", 0, 0, 0.2825]], "relaxed_in": "r²SCAN", "starting_structure": "a calculated one from the Alexandria database"}, "values": {"filled_shells": {"Sc 3d": {"electrons_per_atom": 1.9, "centre_eV": -1.19, "lower_mark_eV": -3.3, "upper_mark_eV": -0.2}, "Al 3p": {"electrons_per_atom": 2.7, "centre_eV": -2.04, "lower_mark_eV": -4.2, "upper_mark_eV": -0.6}}, "states_at_the_fermi_level_per_eV_per_atom": 0.85, "mean_states_per_eV_per_atom_in_ranges_from_the_fermi_level": {"−1.5 to 0 eV": 0.85, "−0.3 to 0 eV": 0.77, "0 to 0.3 eV": 0.94, "0 to 1.5 eV": 1.22}, "shares_at_the_fermi_level_percent": {"Sc 3d": 81, "Al 3p": 9, "the rest": 10}, "states_at_the_fermi_level_per_eV_per_atom_of_its_element": {"Sc 3d": 0.96, "Al 3p": 0.28}}, "ground_state": {"method": "r²SCAN", "program": "our DFT code", "energy_above_hull_meV_per_atom": 62, "magnetic_order": "none"}, "notes_on_the_results": {"notes": ["Within 1.5 eV of the Fermi level the density of states, per eV and atom and averaged over about 0.1 eV, is highest (1.53) at +1.40 eV. Within 1.5 eV of the Fermi level it is lowest (0.59) at −1.45 eV."]}, "run_times": {"this_property": ["Our DFT code, r²SCAN single point with density of states (7 atoms, 9×9×9 k-mesh, 16×16×16 k-mesh for the density of states): 14 s on 16 vCPUs (AMD EPYC)."]}}